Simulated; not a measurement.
{"formula": "SrSi2", "space_group": "I4_1/amd", "property": "surface energy and work function", "of": {"face": "(0 0 1)", "termination": "Si, with Sr at 1.16 Å beneath it as cut"}, "method": {"name": "r²SCAN on a slab", "program": "dft", "known_error": "In our r²SCAN tests, work functions were 0.2 eV too low on average and up to 0.7 (37 faces of 16 crystals), and five elements' mean surface energies within 21% of measurement; compounds' are untested."}, "notes": ["The surface stress is rough: in our test on one face of a metal, it went from 0.8 to 1.9 N/m with the mesh and the thickness.", "The cut breaks 20.2 Sr–Si (3.20 Å) and 10.1 Si–Si (2.50 Å) bonds per nm², for the two new faces together.", "The slab is bare and stoichiometric. A learned potential (PET-OMat) chose its cut and starting positions, from which r²SCAN relaxed it. A reconstruction may have been missed, and no other thickness was tried.", "The remaining notes are on the crystal's structure and ground state.", "The measured crystal that matches it was made under high pressure, and may be only metastable at normal pressure.", "A real form can lie above another if it is made at high pressure or temperature. DFT can also misrank two forms, as r²SCAN puts rutile above anatase, and hcp Co above bcc."], "caution": "The crystal's structure or ground state is in some doubt; see the notes after the results.", "values": {"surface_energy_J_per_m2": 1.11, "work_function_eV": 4.53, "tensile_surface_stress_averaged_over_directions_N_per_m": 1.0, "outer_atoms_move_out_from_slab_middle_A": {"Si": -0.02}}, "structure": {"origin_choice": 2, "cell": {"a": 4.446, "c": 13.826}, "sites": [["Sr", "4a", 0, 0.75, 0.125], ["Si", "8e", 0, 0.25, 0.291]], "relaxed_in": "r²SCAN", "starting_structure": "a measured one from the Crystallography Open Database", "slab": {"atoms": 12, "thickness_A": 13.8, "surface_cell": {"a": 4.45, "b": 4.45, "gamma": 90.0}}}, "ground_state": {"method": "r²SCAN", "program": "dft", "energy_above_hull_meV_per_atom": 11, "magnetic_order": "none"}, "notes_on_the_results": {"notes": ["The remaining notes are on the crystal's structure and ground state.", "The crystal lies 11 meV per atom above another structure of this formula, a measured one (COD 1542132) in space group P4_132."]}, "run_times": {"this_property": ["The learned potential PET-OMat, first guess at the structure, which DFT may not use (6 atoms): 8 s on 4 vCPUs (AMD EPYC).", "The learned potential PET-OMat, screening and relaxations of candidate slabs, 3 runs (at most 112 atoms): from 28 s (1 face) to 2.5 min (12 faces) on 16 vCPUs (AMD EPYC), summing to 3.6 min.", "r²SCAN relaxation in a fixed cell, 3 runs (cell with vacuum): from 12 s (12 atoms, 81 k-points, 5 steps) to 29 s (30 atoms, 30 k-points, 6 steps) on 16 vCPUs (AMD EPYC), summing to 67 s.", "r²SCAN single point, 3 runs (cell with vacuum): from 21 s (12 atoms, 169 k-points) to 40 s (24 atoms, 104 k-points) on 16 vCPUs (AMD EPYC), summing to 95 s.", "r²SCAN single point, 3 runs (6 atoms): from 38 s (1,690 k-points) to 66 s (1,664 k-points) on 4 vCPUs (AMD EPYC), summing to 2.8 min.", "Together these used 1.9 vCPU-hours.", "These runs were for 3 cuts of its faces together."]}}